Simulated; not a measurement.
{"formula": "NpO2", "space_group": "Fm-3m", "property": "lattice thermal conductivity", "of": {"temperature_K": 300}, "method": {"name": "harmonic phonons by finite displacements in r²SCAN", "program": "Our DFT code for the forces and phonopy 4.13 for the interpolation, with our own scripts for the force constants and sums", "known_error": "In our tests of r²SCAN, 11 of 136 crystals with a measured structure had an imaginary mode, and in 7 crystals whose lowest mode was at 20i to 73i cm⁻¹, VASP's lay within 9 cm⁻¹ of it."}, "notes": ["The vibrations are calculated without spin–orbit coupling, which can shift them with such heavy atoms.", "We haven't tested the vibrations of any compound of Np, Pu, Am or Cm against measurement.", "The remaining notes are on the crystal's structure and ground state.", "A partly filled 5f shell has several states in r²SCAN, and a calculation can end in one that is up to 0.1 eV per atom above the lowest, with another gap and another ranking of the magnetic orders.", "The ground state's moments on neptunium are the spins alone, without the orbital moments that spin–orbit coupling brings. The real moments on neptunium, and their order, may be quite different, or they may vanish.", "r²SCAN puts the filled 5f levels of neptunium too high and the empty ones too low, so the real gap may be much wider than r²SCAN's, as it was by 1.5 to 2 eV in our tests of three dioxides.", "With spin–orbit coupling a gap in r²SCAN is usually too narrow, so it needn't be nearer the real one than the gap without.", "r²SCAN can choose the wrong magnetic order, or give one to a crystal that really has none."], "structure": {"cell": {"a": 5.429}, "sites": [["Np", "4a", 0, 0, 0], ["O", "8c", 0.25, 0.25, 0.25]], "relaxed_in": "r²SCAN", "starting_structure": "a measured one from the Crystallography Open Database"}, "values": {"conductivity_W_per_m_K": null}, "ground_state": {"method": "r²SCAN", "program": "our DFT code", "energy_above_hull_meV_per_atom": 0, "magnetic_order": "ferromagnetic"}, "notes_on_the_results": {"notes": ["No conductivity was calculated, since the Boltzmann equation needs every phonon to be real.", "There are imaginary modes at 2 of the 8 wavevectors that were calculated. The lowest calculated mode is 277i cm⁻¹ at W. It has 100% of its kinetic energy on O. O moves furthest. So the crystal, as calculated, would distort at 0 K."]}, "run_times": {"this_property": ["Our DFT code, r²SCAN single point (3 atoms, 12×12×12 k-mesh, spin-polarised): 10 s on 4 vCPUs (AMD EPYC).", "Our DFT code, r²SCAN single point, 14 runs (spin-polarised): from 54 s (3 atoms, 12×12×12 k-mesh) to 4.8 min (12 atoms, 432 k-points) on 16 vCPUs (AMD EPYC), summing to 41 min.", "Our DFT code, PBEsol+U single point, 5 runs (3 atoms, spin-polarised): from 2 s (6×6×6 k-mesh) to 6 s (1,024 k-points) on 4 vCPUs (AMD EPYC), summing to 15 s.", "Our DFT code, PBEsol+U search for the lowest filling of the orbitals, 2 runs (3 atoms, 4×4×4 k-mesh, spin-polarised, light settings): 2 to 7 s each on 4 vCPUs (AMD EPYC).", "Our DFT code, PBEsol+U relaxation (3 atoms, 6×6×6 k-mesh, spin-polarised, 4 steps): 7 s on 4 vCPUs (AMD EPYC).", "Our DFT code, PBEsol+U single point with band energies, 2 runs (3 atoms, 1,024 k-points, spin-polarised): 6 s (bands at 87 k-points) and 6 s (bands at 36 k-points) on 4 vCPUs (AMD EPYC).", "Our DFT code, PBEsol+U DFPT permittivity and Born charges with their ground state (3 atoms, 7×7×7 k-mesh, spin-polarised): 12 s on 4 vCPUs (AMD EPYC).", "phonopy, phonon spectrum and thermal properties from given force constants (3 atoms): 2 s on 4 vCPUs (AMD EPYC).", "phonopy, phonon density of states from given force constants (3 atoms): 3 s on 4 vCPUs (AMD EPYC).", "Together these used 11 vCPU-hours."]}}